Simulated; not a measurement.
{"formula": "V3Ru2Pt3", "space_group": "Immm", "property": "relaxed structure and formation energy", "method": {"name": "r²SCAN", "program": "dft", "known_error": "On magnetic metals in our tests, it missed measured formation enthalpies by 0.08 eV per atom and volumes by 2% on average. Its competing phases and elements may have used any of our builds. Put on one zero, their energies agreed within 0.13 meV per atom in nine of ten, but about one magnetic run in fifty ended in another state."}, "notes": ["A learned potential took the relaxation's first steps, and DFT finished it. No distortion of lower symmetry was looked for, except any that an order of spins or orbitals brings, so the crystal may be unstable against one.", "The values with spin–orbit coupling rest on a further run, with no atom moved and the spins started along c. All the others leave it out.", "The hull is built from a list of measured and predicted phases of these elements, in the same method. Most of those were relaxed by a learned potential and then loosely by DFT, which in a few left the potential's cell as it was.", "In our tests the cohesive energies of 22 transition metals missed by 0.4 eV per atom on average, and a compound carries its elements' errors in proportion.", "The states at the Fermi level are averaged over about 0.1 eV.", "A label such as V1 counts that element's sites, in the structure's order.", "The formation energy is relative to bcc V, hcp Ru and fcc Pt.", "Our list of phases has no other structure of this formula, so none was compared.", "r²SCAN can give a metal moments that are too large, or that the real one lacks, and can choose the wrong order.", "r²SCAN's large moments on V made several metals' volumes over 5% too large in our tests."], "caution": "Some of these results are doubtful; see the notes after them.", "structure": {"cell": {"a": 3.788, "b": 3.909, "c": 15.322}, "sites": [["V", "2a", 0, 0, 0], ["V", "4j", 0.5, 0, 0.3616], ["Ru", "4i", 0, 0, 0.2537], ["Pt", "2c", 0.5, 0.5, 0], ["Pt", "4j", 0.5, 0, 0.1224]], "relaxed_in": "r²SCAN", "before_relaxation": {"source": "a calculated one from the Alexandria database", "space_group": "Immm", "cell": {"a": 3.818, "b": 3.935, "c": 15.333}, "sites": [["V", "2a", 0, 0, 0], ["V", "4j", 0.5, 0, 0.3633], ["Ru", "4i", 0, 0, 0.2534], ["Pt", "2c", 0.5, 0.5, 0], ["Pt", "4j", 0.5, 0, 0.1217]]}}, "values": {"formation_energy_eV_per_atom": -0.447, "energy_above_hull_meV_per_atom": 62, "cohesive_energy_eV_per_atom": 5.9, "band_gap_eV": 0.0, "states_at_fermi_level_per_eV_per_atom": 0.8, "unenhanced_sommerfeld_coefficient_mJ_per_K2_per_mol_of_atoms": 1.89, "density_g_per_cm3": 13.76, "volume_Å3_per_atom": 14.18, "magnetic_order": "antiferromagnetic", "kind_of_order_is_decided_in_this_method": true, "net_moment_μB_per_formula_unit": 0.0, "formation_energy_with_spin_orbit_eV_per_atom": -0.442, "band_gap_with_spin_orbit_eV": 0.0, "states_at_fermi_level_with_spin_orbit_per_eV_per_atom": 0.81, "dimensions_of_bonding": 3, "is_polar": false, "nearest_neighbours_Å": {"V–Ru": 2.51, "V–Pt": 2.67, "Pt–Pt": 2.71}, "neighbours": {"V1": "8 Pt (4 at 2.67 and 4 at 2.72 Å) and 4 V at 2.88 Å [cuboctahedron]", "V2": "4 Ru (2 at 2.51 and 2 at 2.64 Å), 6 Pt (4 at 2.73 and 2 at 2.84 Å) and 2 V at 2.88 Å [cuboctahedron]", "Ru": "4 V (2 at 2.51 and 2 at 2.64 Å), 4 Pt (2 at 2.72 and 2 at 2.76 Å) and 4 Ru at 2.72 Å [cuboctahedron]", "Pt1": "4 Pt at 2.71 Å and 8 V (4 at 2.72 and 4 at 2.84 Å) [cuboctahedron]", "Pt2": "6 V (2 at 2.67 and 4 at 2.73 Å), 2 Pt at 2.71 Å and 4 Ru (2 at 2.72 and 2 at 2.76 Å) [cuboctahedron]"}, "lowest_mixture_of_other_formulas": [{"formula": "VPt", "space_group": "Pmma", "share_of_atoms": 0.75, "formation_energy_eV_per_atom": -0.678, "structure_is_from": "the Materials Project"}, {"formula": "Ru", "share_of_atoms": 0.25}], "energy_above_that_mixture_meV_per_atom": 62}, "notes_on_the_results": {"notes": ["In its magnetic order, a distortion shifts atoms by up to 0.01 Å, which is averaged out in the structure that is given."]}, "run_times": {"relaxation_and_ground_state": ["The learned potential PET-OMat, first guess at the structure, which DFT may not use (8 atoms): 8 s on 4 vCPUs (AMD EPYC).", "r²SCAN single point (8 atoms, 72 k-points, spin-polarised): 24 s on 4 vCPUs (AMD EPYC).", "r²SCAN relaxation, 3 runs (spin-polarised): from 22 s (8 atoms, 384 k-points, 7 steps) to 69 s (16 atoms, 192 k-points, 7 steps) on 16 vCPUs (AMD EPYC), summing to 2.0 min.", "r²SCAN single point, 7 runs (8 atoms, light settings): from 11 s (384 k-points) to 49 s (384 k-points, spin-polarised) on 4 vCPUs (AMD EPYC), summing to 3.2 min.", "r²SCAN single point, 11 runs (spin-polarised): from 10 s (16 atoms, 196 k-points, light settings) to 60 s (16 atoms, 400 k-points) on 16 vCPUs (AMD EPYC), summing to 5.3 min.", "r²SCAN single point with band energies (16 atoms, 400 k-points, bands at 301 k-points, spin-polarised): 2.1 min on 16 vCPUs (AMD EPYC).", "r²SCAN single point with density of states (16 atoms, 108 k-points, 864-point k-mesh for the density of states, spin-polarised): 60 s on 16 vCPUs (AMD EPYC).", "r²SCAN+SOC single point with density of states (16 atoms, 108 k-points, 864-point k-mesh for the density of states): 2.9 min on 16 vCPUs (AMD EPYC).", "Together these used 3.8 vCPU-hours."]}}